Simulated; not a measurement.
{"formula": "ZnIn3", "space_group": "P4/mmm", "property": "optical response and colour of a metal", "method": {"name": "r²SCAN", "program": "dft", "known_error": "In our tests on 21 metals, its reflectance near 633 nm missed the measured one by 4 percentage points in the median, but by 19 to 28 in copper, TiN and AuAl₂, and in an earlier test by 38 in VN."}, "notes": ["The spectrum is that of independent particles, without local fields or spin–orbit coupling. The free electrons' damping isn't calculated, but taken as 0.1 eV. The transitions between bands are smeared by 0.1 eV, and their lifetimes, which would smooth peaks and dips, are left out.", "A reflectance is a flat surface's at normal incidence, and the colour is that of its mirror reflection in daylight. They and ε are means over polarisations. The film is free-standing and has that mean ε, and the sunlight is AM1.5G. The sphere is far smaller than the wavelength, and a value for a range is a mean over photon energy.", "The lowest plasmon is taken as the first energy at which ε₁ rises through zero with an ε₂ under 2, or under 5 if that zero is sharp. The strongest peak of energy loss can lie far higher. Over 8 eV ε₁ often grazes zero, so the plasmon can be many eV wide, and another zero could have counted. Its energy hasn't been tested against measurement."], "caution": "The crystal's structure or ground state is in some doubt; see the notes after the results.", "structure": {"cell": {"a": 3.242, "c": 8.861}, "sites": [["Zn", "1a", 0, 0, 0], ["In", "1b", 0, 0, 0.5], ["In", "2h", 0.5, 0.5, 0.2172]], "relaxed_in": "r²SCAN", "starting_structure": "a calculated one from the Alexandria database"}, "values": {"unscreened_plasma_energy_of_free_electrons_eV": 9.83, "least_unscreened_plasma_energy_over_polarisations_eV": 9.13, "polarisation_of_plasmon_and_onset": "across c", "lowest_plasmon_eV": 11.13, "interband_onset_eV": null, "reflectance_percent": {"450 nm": 92, "550 nm": 92, "633 nm": 92, "650 nm": 92}, "permittivity_at_633_nm": {"ε1": -45, "ε2": 14}, "interband_ε2": {"0.5 eV": 167, "0.75 eV": 78, "1 eV": 61, "1.25 eV": 51, "1.5 eV": 30, "2 eV": 12, "3 eV": 3.4, "5 eV": 0.71}, "plasmonic_quality_−ε1/ε2_at_633_nm": 3.3, "colour_CIELAB": {"L*": 97, "a*": 0, "b*": 0, "C*": 0}, "sunlight_absorbed_by_an_opaque_piece_percent": 8, "daylight_through_a_10_nm_film_percent": 14, "width_of_hyperbolic_range_eV": 0.0, "absorption_of_a_small_sphere_in_water_um2_per_um3": {"400 to 700 nm": 2.7, "700 to 1350 nm": 0.75}, "mean_interband_ε2_from_800_to_2500_nm": 67}, "ground_state": {"method": "r²SCAN", "program": "dft", "energy_above_hull_meV_per_atom": 75, "magnetic_order": "none"}, "notes_on_the_results": {"notes": ["The free electrons' plasma energy is 9.83 eV (10.2 across c and 9.1 along c). The plasmon is given for light polarised across c, where the crystal conducts best. With the transitions between bands, the lowest plasmon lies at 11.13 eV, where that polarisation's ε₁ rises through zero and ε₂, with the free electrons' part, is 0.17.", "For light polarised across c, the ε₂ of the transitions between bands is already over 1 at 0.3 eV, the lowest energy that is looked at, so no onset is given. But it falls under 1 higher up. Counting only energies below 5 eV, it stays there longest from 4.27 eV, and that stretch lasts up to 20 eV, as far as is looked. A clear window, in which it stays under 1 just above the plasmon, is looked for only where the plasmon lies under 5 eV.", "At 633 nm, depending on the polarisation, it reflects 93% across c and 90% along c, a contrast of 3 points.", "The absorption of a small sphere of it in water has no strong, clear peak between 0.5 and 5 eV, but rises to 61 μm² per μm³ by 5 eV. The sphere's plasmon needs ε₁ near −3.5 and a small ε₂.", "The remaining notes are on the crystal's structure and ground state.", "The crystal's relaxation moved far from the starting structure.", "Another structure of this formula, one from Alexandria in space group R-3m, lies 15 meV per atom below the crystal."]}, "run_times": {"this_property": ["r²SCAN single point with independent-particle optics (4 atoms, 845 k-points, 54 bands, k·p interpolation between the k-points): 59 s on 4 vCPUs (Intel Xeon)."]}}